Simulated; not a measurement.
{"formula": "NbVO5", "space_group": "Pnma", "property": "point defect", "of": {"defect": "O vacancy", "site": ["O", "4a", 0, 0, 0]}, "method": {"name": "HSE06 supercell at one k-point, with the atoms held where r²SCAN left them after a search in PBEsol, and corrected for its size", "program": "VASP 6.6.1, with our DFT code for the band gap and the permittivities, and pydefect 0.10.1 for the correction", "known_error": "Seven anion vacancies' levels were 0.5 eV from measured ones on average."}, "notes": ["In such a compound of Nb and V, HSE06's gap may be too wide as well as too narrow, and the levels' depths err with it.", "The remaining notes are on the crystal's structure and ground state.", "In our tests on thirteen oxides of pentavalent V, the gap in r²SCAN was from 13% narrower than the measured one to 30% wider, and more often wider."], "caution": "Some of these results are doubtful; see the notes after them.", "values": {"host_band_gap_eV": 3.27, "stable_charges": [2, 1, 0], "further_charges_may_be_stable": true, "transition_levels": [{"charges": "+2/+1", "above_valence_band_eV": 3.08, "below_conduction_band_eV": 0.18}, {"charges": "+1/0", "above_valence_band_eV": null, "below_conduction_band_eV": null}]}, "structure": {"cell": {"a": 11.901, "b": 5.557, "c": 6.983}, "sites": [["Nb", "4c", 0.0588, 0.25, 0.1564], ["V", "4c", 0.346, 0.25, 0.9704], ["O", "4a", 0, 0, 0], ["O", "4c", 0.2045, 0.25, 0.0285], ["O", "4c", 0.4235, 0.25, 0.1773], ["O", "8d", 0.1237, 0.5012, 0.3425]], "relaxed_in": "r²SCAN", "starting_structure": "a calculated one from the Materials Cloud three-dimensional crystals database, as copied in the data set Massive Atomic Diversity"}, "ground_state": {"method": "r²SCAN", "program": "our DFT code", "energy_above_hull_meV_per_atom": 0, "magnetic_order": "none"}, "notes_on_the_results": {"notes": ["The perfect crystal gains by a distortion that a defect or a carrier set off in another calculation, so it is probably unstable at 0 K, and these numbers are for the undistorted form.", "Charges from +2 to 0 were calculated, in a supercell of 112 atoms whose images lie 13.1 Å apart. There, at one mean-value k-point, away from Γ, VASP relaxed eight defect structures with PBEsol, and then, with r²SCAN, the best at each charge that the defect held. A relaxation stops, often at its first step in the second functional, once it is predicted to gain under 4 meV more in the first or 8 meV in the second, and that gain is counted. One that runs out of steps may have up to 50 meV left. The size correction (after Kumagai and Oba) uses a static permittivity taken as 38 to over 200 by axis. In our DFT code's perturbation theory with r²SCAN a polar vibration is imaginary, at 27i cm⁻¹, so the crystal has no static permittivity of its own, and that vibration is taken as real and very soft. Of three sites it is on the one that is lowest at a charge of +2, by 1.07 and 1.81 eV in PBEsol. Its other charges were started only there, and on another site its levels may differ. Of the four sites that O has, only three were calculated.", "VASP then ran HSE06 on two of the defect's structures and on the perfect cell, with the atoms held. Those are the states that were stable in r²SCAN or might become so, and the hybrid hasn't tested any other charge. The valence-band top is the perfect cell's highest level, moved by r²SCAN's step from its k-point to the true top, and the gap of 3.3 eV is HSE06's by our DFT code.", "As the Fermi level rises through the gap, the defect's charge goes from +2 to +1, then 0. (+2/+1) lies 3.08 eV above the valence-band top and 0.18 eV below the conduction-band bottom. (+1/0) isn't settled: at a charge of 0, a further electron may well be held like the one before it, but this method can't show by how much. It isn't known whether the defect can turn negative.", "Counting from the valence-band top, the study from r²SCAN's energies, in the same gap, has (+2/+1) at 3.07 eV; (+1/0) not settled. That study's energy at a charge of +1 isn't plain r²SCAN's, whose self-interaction tends to spread a carrier. The trapped electron's energy is taken from its orbital, as calculated in the same structure without that carrier.", "At a charge of +2, its 2 nearest Nb (at first 1.90 Å away) move about 0.35 Å outwards. At a charge of +1, with one unpaired electron and 69% of the atoms' spin on one V, its 2 nearest Nb (at first 1.90 Å away) move about 0.35 Å outwards.", "At a charge of +1, HSE06 leaves a force of 1.3 eV/Å, net of any in the perfect cell, on an atom, so that state might gain up to some tenths of an eV by relaxing."]}, "run_times": {"this_property": ["Our DFT code, r²SCAN single point (28 atoms, 24 k-points): 15 s on 4 vCPUs (AMD EPYC).", "Our DFT code, HSE06 single point with band energies (28 atoms, 24 k-points, bands at 1 k-point): 2.9 min on 16 vCPUs (AMD EPYC).", "Our DFT code, r²SCAN single point with band energies (28 atoms, 64 k-points, bands at 4 k-points): 10 s on 16 vCPUs (AMD EPYC).", "Our DFT code, r²SCAN DFPT Γ-point phonons, permittivity and Born charges with their ground state (28 atoms, 36 k-points, further k-points of its own for the field's response): 2.6 min on 16 vCPUs (AMD EPYC).", "Our DFT code, r²SCAN DFPT Γ-point phonons with their ground state (28 atoms, 120 k-points): 3.3 min on 16 vCPUs (AMD EPYC).", "pydefect, finite-size charge corrections, 11 runs: 2 to 5 s each on 4 vCPUs, summing to 28 s.", "Its runs, timed or not, include those on the perfect crystal, and the semilocal search for the defect's structures."]}}